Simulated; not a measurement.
{"formula": "TlCr5Se8", "space_group": "C2/m", "property": "the band gap in LAK, TASK, mTASK or HLE17, semilocal stand-ins for a hybrid", "method": {"name": "a meta-GGA made for gaps, starting from the crystal as relaxed in r²SCAN", "program": "VASP 6.6.1", "settings": {"functional": "HLE17"}, "run_in": "HLE17", "in_general": "Each meta-GGA is self-consistent on the ground state's structure and magnetic order, without spin–orbit coupling. In our tests against measured gaps, mean errors for s–p semiconductors and wide-gap insulators were: TASK +0.1 and −0.5 eV, mTASK +0.4 and +0.5, LAK −0.2 and −2.4, HLE17 −0.3 and −1.7, and r²SCAN −0.6 and −2.5. All were low for oxides with empty d shells, and TASK averaged −0.7 in oxides and fluorides. VASP gives the levels, and our own scripts find the band edges. Any check in GPAW calls Libxc through a wrapper of our own for LAK and HLE17, and makes some of its PAW files afresh.", "caveats": ["HLE17's authors scaled its exchange and correlation empirically, partly to match semiconductors' measured band gaps, and this crystal may have been among those used."]}, "values": {"band_gap_in_HLE17_in_eV": 0.11, "excess_of_the_least_direct_gap_over_the_band_gap_in_HLE17_in_eV": 0.21}, "structure": {"cell": {"a": 18.949, "b": 3.665, "c": 9.089, "beta": 105.32}, "sites": [["Tl", "2a", 0, 0, 0], ["Cr", "2d", 0, 0.5, 0.5], ["Cr", "4i", 0.1578, 0, 0.4743], ["Cr", "4i", 0.2044, 0, 0.8343], ["Se", "4i", 0.0761, 0, 0.6515], ["Se", "4i", 0.2619, 0, 0.3441], ["Se", "4i", 0.3299, 0, 0.0109], ["Se", "4i", 0.4164, 0, 0.6775]], "relaxed_in": "r²SCAN", "starting_structure": "a measured one from the Crystallography Open Database"}, "notes_on_the_results": {"notes": ["Band gap in HLE17, by VASP, on the structure and in the magnetic order that r²SCAN gave: 0.11 eV, indirect, from a point near k = (0.44, 0, 0.22) to a point near k = (0, 0.5, 0.5). Both edges belong to the majority spin. The least direct gap within one spin is 0.32 eV, at a point near k = (0, 0.14, 0). Here k is in the reciprocal axes of the conventional cell.", "Band gap in r²SCAN itself, by our DFT code in the ground state: 0.42 eV, indirect, from the zone-boundary point k = (1, 0, −0.5) to a point near k = (1, 0.47, −0.5).", "Moments within atomic spheres in HLE17: Cr 3.27 μB (r²SCAN has 2.93), Se 0.26 μB (r²SCAN has 0.12)."]}, "run_times": {"this_calculation": ["VASP, HLE17 ground state and band-edge search, including its r²SCAN start (14 atoms, 80 k-points, spin-polarised): 48 min on 16 vCPUs (AMD EPYC)."]}}